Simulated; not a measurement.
{"material": "amorphous Ge₂₆Si₅Se₆₉", "nominal_atomic_percent": {"Ge": 26.0, "Se": 69.0, "Si": 5.0}, "how_its_cells_were_made": "A learned potential (a NEP) cooled 6 melts of about 100 atoms (starting temperature 1200 K) at 0.7 K/ps, under 0.3 GPa, and another, PET-MAD, annealed them. VASP, in r²SCAN+rVV10 without spin, then relaxed each glass's atoms and volume at 0 K. The melts were cooled under a load, which was chosen to bring six trial glasses near their measured densities. So fast a quench leaves more disorder than a real glass has, and the composition may really crystallise or unmix.", "cells": 6, "density": {"method": "The volume that VASP's r²SCAN+rVV10 gave after the learned potential's quench.", "known_error": "It was about 4% under the measured density in 32 chalcogenide glasses and films.", "g_per_cm3": 4.0}, "thermal_conductivity": {"method": "Calculated by the harmonic theory of Allen and Feldman, in r²SCAN+rVV10 without spin, by our plane-wave PAW DFT code. That relaxed each cell's atoms again at its volume, to 0.003 eV/Å, and found its force constants by perturbation theory, at 300 eV and Γ. They were interpolated to 4×4×4 wavevectors, with the long-ranged forces of the Born charges. A mode's diffusivity sums its couplings to the others by the heat flux, and we gave that sum's delta function a Gaussian's standard deviation of 0.42 meV, which is four spacings of the lower half of the modes. The modes have Bose–Einstein statistics, and the structure is frozen at every temperature. Anharmonicity, the long free paths of sound waves, any electrons' heat and a film's interfaces are left out.", "known_error": "It usually reads low, and it failed its check on changes. For about 35 chalcogenide glasses and films at room temperature, it gave a median of about 0.75 of the measured value, and 0.6 to 1.15 for eight in ten. Most bulk selenides read about 0.7, as did Ge₂Sb₂Te₅, the best-measured film, while one laboratory's films and two Te-rich glasses mostly read high. It followed the changes among bulk Ge–Ga–Se glasses, but among like tellurides it did worse than assuming none. Other temperatures are unchecked, and many such glasses soften or crystallise below 600 K.", "numerical_tests": "In tests on about ten chalcogenide cells, another k-point moved the value at 300 K by up to 4%, and the recommended 500 eV by about 1% at most. Leaving out the Born charges' forces lowered it by 2 to 6%. VASP's force constants, with our own sum, gave 7% more in one cell. Twice the atoms moved GeSe₂'s by −1 ± 3%.", "cautions": ["Some of these results are doubtful; see the notes after them."], "at_300_k_w_per_m_k": 0.141, "its_standard_error_over_the_cells": 0.004, "by_cell_at_300_k_w_per_m_k": {"1": 0.134, "2": 0.125, "3": 0.145, "4": 0.149, "5": 0.15, "6": 0.141}, "thermal_diffusivity_at_300_k_mm2_per_s": 0.113, "by_temperature_w_per_m_k": {"100 K": 0.124, "150 K": 0.133, "200 K": 0.137, "250 K": 0.139, "300 K": 0.141, "400 K": 0.142, "500 K": 0.143, "600 K": 0.143}, "notes_on_the_results": {"cautions": ["In cell 2, some interpolated modes away from Γ are imaginary, and are left out."]}}, "minimum_thermal_conductivity": {"method": "Cahill and Pohl's formula, for comparison, with the speeds of sound from Voigt's averages of VASP's r²SCAN+rVV10 elastic constants. For those a learned potential proposed how the ions follow a strain.", "known_error": "It reads high. For about 35 chalcogenides, the value at 300 K was a median 1.3 times the measured one, and 1.1 to 2.1 for eight in ten. Such cells' Young's moduli average about 14% under the measured ones, so the speeds are probably a little low.", "longitudinal_and_transverse_speeds_km_per_s": [2.15, 1.19], "at_300_k_w_per_m_k": 0.25, "at_high_temperature_w_per_m_k": 0.26}, "thermodynamics": {"method": "Our harmonic sums over the same r²SCAN+rVV10 modes of our DFT code, at constant volume.", "known_error": "They weren't checked against measurements. They leave out anharmonicity, expansion, the glass transition and the configurational entropy.", "heat_capacity_j_per_g_k": {"100 K": 0.216, "150 K": 0.263, "200 K": 0.288, "250 K": 0.303, "300 K": 0.311, "400 K": 0.32, "500 K": 0.325, "600 K": 0.328}, "vibrational_entropy_at_300_k_j_per_k_and_mole_of_atoms": 39.0, "zero_point_energy_mev_per_atom": 30.3}, "vibrations": {"method": "Our sums over the same harmonic r²SCAN+rVV10 modes and Allen–Feldman diffusivities of our DFT code, with the cells pooled. A participation ratio is 1 where all atoms share a mode's energy equally.", "known_error": "They weren't checked against measurements. In four cells of various glasses, VASP's wavenumbers agreed within about 5 cm⁻¹ (root mean square). So small a cell describes the lowest band poorly, and overstates a localised mode's participation ratio.", "columns": ["per cent of the modes", "their mean diffusivity in mm²/s", "per cent of the conductivity at 300 K", "their mean participation ratio at Γ", "per cent of the infrared intensity at Γ, by the Born charges of every cell"], "by_wavenumber_per_cm": {"0 to 50": [14.7, 0.303, 42.2, 0.44, 0.6], "50 to 100": [25.0, 0.156, 36.7, 0.44, 3.1], "100 to 150": [15.2, 0.079, 11.1, 0.35, 3.7], "150 to 200": [7.5, 0.019, 1.3, 0.14, 5.4], "200 to 250": [10.9, 0.017, 1.6, 0.11, 18.2], "250 to 300": [15.6, 0.043, 5.5, 0.17, 36.5], "300 to 350": [6.3, 0.027, 1.3, 0.12, 9.0], "350 to 400": [1.0, 0.024, 0.2, 0.03, 4.7], "400 to 450": [2.6, 0.01, 0.2, 0.02, 13.4], "450 to 500": [1.2, 0.01, 0.1, 0.03, 5.5]}}, "dielectric_response": {"method": "Perturbation theory in r²SCAN+rVV10 by our DFT code, on one shifted k-point, with the ions' part from the harmonic modes at Γ. One soft mode can dominate that part in a cell, so these are medians over every cell.", "known_error": "These weren't checked against measurements, and defect levels in a quenched cell's gap can inflate them. In 99 chalcogenide cells the electronic constant was a median 6% above that of a method in VASP, and the static one 9%. In cells 2, 3 and 6, the program warned that the k-points may be too few for this response.", "electronic_dielectric_constant": 5.97, "static_dielectric_constant": 8.12, "mean_born_charges_e": {"Ge": 2.32, "Se": -1.04, "Si": 2.29}}, "run_times": ["r²SCAN+rVV10 relaxation, perturbation theory with a field and Allen–Feldman sums in our DFT code, 6 runs (100 atoms): 992 to 1,252 s each on 16 vCPUs (AMD EPYC)."]}